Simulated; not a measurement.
{"formula": "Ag4Cu3F10", "space_group": "Immm", "property": "relaxed structure and formation energy", "method": {"name": "r²SCAN+U (U = 3 eV on Cu)", "program": "dft", "known_error": "On oxides, oxysalts and halides of mono- and divalent Cu in our tests, each left out of the fit of its elements' energies, it missed measured formation enthalpies by 0.02 eV per atom on average. Its competing phases and elements may have used one too. Put on one zero, their energies agreed within 0.13 meV per atom in nine of ten, but about one magnetic run in fifty ended in another state."}, "notes": ["A learned potential took the relaxation's first steps, and DFT finished it. No distortion of lower symmetry was looked for, except any that an order of spins or orbitals brings, so the crystal may be unstable against one.", "The hull is built from a list of measured and predicted phases of these elements, in the same method. Most of those were relaxed by a learned potential and then loosely by DFT, which in a few left the potential's cell as it was.", "The energies of the metals with a U, and of O₂, F₂ and Cl₂, each have a shift that is fitted to measured formation enthalpies.", "A label such as Ag1 counts that element's sites, in the structure's order.", "The formation energy is relative to fcc Ag, Cu's fitted energy and F₂'s fitted energy.", "Its gap is called direct or indirect in the zone of the magnetic cell, which is twice as large as the crystal's primitive cell and folds its bands.", "In our tests on five chlorides and bromides, the gap in r²SCAN with a U was up to 1.5 eV too narrow. We have tested no fluoride, whose gap may be several eV too narrow.", "r²SCAN+U can choose the wrong magnetic order, or give one to a crystal that really has none.", "Where Cu is beyond divalent, the gap and the moments can be false: r²SCAN with a U gave both to LaCuO₃, whose films are paramagnetic metals (Wang et al., arXiv:2504.07369, 2025).", "With a U, an order of the d orbitals can distort a crystal far more than it really does."], "caution": "Some of these results are doubtful; see the notes after them.", "structure": {"cell": {"a": 3.899, "b": 4.3, "c": 26.35}, "sites": [["Ag", "4i", 0, 0, 0.3009], ["Ag", "4i", 0, 0, 0.4313], ["Cu", "2a", 0, 0, 0], ["Cu", "4i", 0, 0, 0.1438], ["F", "2b", 0, 0.5, 0.5], ["F", "2d", 0.5, 0, 0.5], ["F", "4i", 0, 0, 0.0715], ["F", "4i", 0, 0, 0.215], ["F", "4j", 0.5, 0, 0.1419], ["F", "4j", 0.5, 0, 0.3629]], "relaxed_in": "r²SCAN+U (U = 3 eV on Cu)", "before_relaxation": {"source": "a calculated one from the Alexandria database", "space_group": "I4/mmm", "cell": {"a": 4.054, "c": 27.82}, "sites": [["Ag", "4e", 0, 0, 0.2963], ["Ag", "4e", 0, 0, 0.4305], ["Cu", "2a", 0, 0, 0], ["Cu", "4e", 0, 0, 0.1426], ["F", "4c", 0, 0.5, 0], ["F", "4e", 0, 0, 0.0711], ["F", "4e", 0, 0, 0.214], ["F", "8g", 0, 0.5, 0.1406]]}}, "values": {"formation_energy_eV_per_atom": -1.508, "energy_above_hull_meV_per_atom": 51, "band_gap_eV": 1.61, "gap_is_direct": false, "least_direct_gap_eV": 1.96, "density_g_per_cm3": 6.1, "volume_Å3_per_atom": 12.99, "magnetic_order": "antiferromagnetic", "kind_of_order_is_decided_in_this_method": false, "net_moment_μB_per_formula_unit": 0.0, "dimensions_of_bonding": 3, "is_polar": false, "nearest_neighbours_Å": {"Cu–F": 1.88, "Ag–F": 2.26}, "neighbours": {"Ag1": "5 F (1 at 2.26, 2 at 2.54 and 2 at 2.63 Å) [4 more F at 2.93 Å]", "Ag2": "12 F at 2.65 to 2.90 Å [AgF₁₂ cuboctahedron]", "Cu1 and Cu2": "6 F at 1.88 to 2.16 Å [CuF₆ octahedron, uneven bonds, angles 85 to 95°]", "F1, F2, F5 and F6": "2 Cu at 1.95 to 2.16 Å (171 to 180° apart) and 4 Ag at 2.54 to 2.89 Å", "F3": "2 Cu at 1.88 and 1.90 Å (180° apart) and 4 Ag at 2.90 Å", "F4": "1 Cu at 1.88 Å and 1 Ag at 2.26 Å (Cu–F–Ag 180°)"}, "shortest_distances_of_other_pairs_Å": {"Ag–Cu": 3.25, "Ag–Ag": 3.44, "Cu–Cu": 3.79}, "lowest_mixture_of_other_formulas": [{"formula": "Ag2CuF4", "space_group": "P2_1/c", "share_of_atoms": 0.824, "formation_energy_eV_per_atom": -1.491, "structure_is_from": "our own calculations"}, {"formula": "CuF2", "space_group": "P2_1/c", "share_of_atoms": 0.176, "formation_energy_eV_per_atom": -1.878, "structure_is_from": "the Materials Project"}], "energy_above_that_mixture_meV_per_atom": 51}, "notes_on_the_results": {"notes": ["The crystal's relaxation began in space group I4/mmm with 17 atoms in the primitive cell, and didn't keep that symmetry.", "Another structure of this formula, one from Alexandria in space group I4/mmm, lies 1 meV per atom above the crystal, which counts as a tie, and has nearly the same volume.", "The pattern of the opposed spins is in doubt, since the order that was lowest in rougher runs seems to lack a change of structure by which the ground state gained.", "Against the structure on which the magnetic orders were first compared, the lowest one's relaxation strains the crystal by up to 5.1% and shifts atoms by up to 0.06 Å.", "The magnetic order is in doubt, since the runs that ranked the orders may have filled the orbitals differently.", "Occupations of the d shells' natural orbitals, out of 1 for each spin, with U = 3 eV on Cu: Cu1, majority 1.00 × 3, 0.99 × 2 and minority 1.00 × 3, 0.99, 0.20; Cu2, majority 1.00 × 3, 0.99 × 2 and minority 1.00 × 3, 0.99, 0.21.", "The electrons with a U may settle in several states, and this is the lowest that a search found in this cell. The orbitals with a U have less symmetry than the starting structure, and the atoms were free to follow."]}, "run_times": {"relaxation_and_ground_state": ["The learned potential PET-MAD, first guess at the structure, which DFT may not use (17 atoms): 14 s on 4 vCPUs (AMD EPYC).", "r²SCAN+U single point, 34 runs: from 8 s (17 atoms, 49 k-points, light settings) to 35 s (17 atoms, 128 k-points, spin-polarised, light settings) on 4 vCPUs (AMD EPYC), summing to 13 min.", "r²SCAN+U single point, 18 runs (34 atoms, spin-polarised, light settings): from 13 s (30 k-points) to 77 s (100 k-points) on 16 vCPUs, summing to 9.5 min.", "r²SCAN+U search for the lowest filling of the orbitals, 3 runs (spin-polarised, light settings): from 36 s (34 atoms, 10 k-points) to 2.2 min (17 atoms, 25 k-points) on 4 vCPUs (AMD EPYC), summing to 3.5 min.", "r²SCAN+U relaxation, 17 runs (spin-polarised): from 18 s (17 atoms, 392 k-points, 2 steps) to 3.5 min (34 atoms, 196 k-points, 9 steps) on 16 vCPUs, summing to 18 min.", "r²SCAN+U single point, 3 runs (34 atoms, spin-polarised, light settings): from 45 s (64 k-points) to 74 s (100 k-points) on 16 vCPUs (AMD EPYC), summing to 2.8 min.", "r²SCAN+U single point with band energies, 2 runs (34 atoms, 196 k-points, spin-polarised): 71 s (bands at 59 k-points) and 74 s (bands at 20 k-points) on 16 vCPUs (AMD EPYC).", "Together these used 9.8 vCPU-hours."]}}